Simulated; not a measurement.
{"formula": "PbCdO3", "space_group": "Pnma", "property": "electric field gradients and quadrupole couplings", "method": {"name": "r²SCAN", "program": "dft", "known_error": "In our tests on 74 crystals, 83 quadrupole couplings of various elements lay typically 10% from the measured ones, and within 25% four times in five, though small ones can be far off."}, "notes": ["The gradients are for atoms at rest. Vzz is the tensor's principal value of largest size. A coupling is the size of eQVzz/h, for the isotope's tabulated quadrupole moment Q (Stone, IAEA, INDC(NDS)-0833, 2021). A site's number counts its element's sites in the structure's order.", "Spin–orbit coupling is left out, which can move the gradients at and beside Pb. In our tests it moved some heavy elements' by next to nothing, and Bi's in Bi₂Se₃ by over half.", "We haven't compared a gradient at Pb with measurement, so the known error doesn't cover it.", "The remaining notes are on the crystal's structure and ground state.", "The gap of an oxide of Zn, Cd, In or tetravalent Sn in r²SCAN is often half the real one."], "caution": "The crystal's structure or ground state is in some doubt; see the notes after the results.", "values": {"sites": {"Pb": {"Vzz_1e21_V_per_m2": 11.2, "asymmetry": 0.19}, "Cd": {"Vzz_1e21_V_per_m2": -9.14, "asymmetry": 0.1}, "O1": {"Vzz_1e21_V_per_m2": 6.42, "asymmetry": 0.26, "Vzz_axis": "along b", "isotope": "17O", "quadrupole_coupling_size_MHz": 3.98, "highest_NQR_line_MHz": 1.18}, "O2": {"Vzz_1e21_V_per_m2": 9.43, "asymmetry": 0.78, "Vzz_axis": "at 20° to its shortest bond (to Pb)", "isotope": "17O", "quadrupole_coupling_size_MHz": 5.83, "highest_NQR_line_MHz": 1.6}}}, "structure": {"cell": {"a": 5.763, "b": 8.224, "c": 5.644}, "sites": [["Pb", "4a", 0, 0, 0], ["Cd", "4c", 0.0494, 0.25, 0.4902], ["O", "4c", 0.4245, 0.25, 0.6274], ["O", "8d", 0.1881, 0.5698, 0.684]], "relaxed_in": "r²SCAN", "starting_structure": "a calculated one from the Materials Cloud three-dimensional crystals database, as copied in the data set Massive Atomic Diversity"}, "ground_state": {"method": "r²SCAN", "program": "dft", "energy_above_hull_meV_per_atom": 26, "magnetic_order": "none"}, "notes_on_the_results": {"notes": ["By Löwdin's projections, O1's p orbital along the axis of Vzz holds 1.55 electrons, and the two across it 1.77 each on average; O2's p orbital along the axis of Vzz holds 1.50 electrons, and the two across it 1.79 each on average. These counts move charge from anions to cations, so they compare only between sites with like neighbours, and to about 0.03 electron. In our tests such counts followed large changes of a gradient, but not always those of about 10%.", "The remaining notes are on the crystal's structure and ground state.", "The crystal lies 26 meV per atom above another structure of this formula, one built by analogy with a form of CdSnO₃, in space group R-3."]}, "run_times": {"this_property": ["r²SCAN single point with electric field gradients (20 atoms, 150 k-points): 21 s on 4 vCPUs (AMD EPYC).", "r²SCAN single point (20 atoms, 150 k-points): 30 s on 4 vCPUs (AMD EPYC).", "Together these used 3.4 vCPU-minutes."]}}